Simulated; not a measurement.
{"formula": "Rb2CeSe3", "space_group": "C2/m", "property": "band gap", "method": {"name": "HSE06, without phonons or spin–orbit coupling, but for the values that name the coupling", "program": "dft", "known_error": "In our three tests on gaps that end in an empty f level, HSE06 without spin–orbit coupling lay 0 to 1.1 eV above the measured optical gap."}, "notes": ["Coordinates of k are in the reciprocal axes of the conventional cell.", "The remaining notes are on the crystal's structure and ground state.", "r²SCAN leaves the 4f electron of trivalent Ce at the Fermi level, which can make an insulator a metal. A partly filled 4f shell has several states in r²SCAN, and a calculation can end in one that is up to 0.1 eV per atom above the lowest."], "caution": "The crystal's structure or ground state is in some doubt; see the notes after the results.", "structure": {"cell": {"a": 7.703, "b": 13.304, "c": 8.256, "beta": 108.28}, "sites": [["Rb", "2a", 0, 0, 0], ["Rb", "2d", 0, 0.5, 0.5], ["Rb", "4g", 0, 0.3484, 0], ["Ce", "4h", 0, 0.168, 0.5], ["Se", "4i", 0.1899, 0, 0.6992], ["Se", "8j", 0.2404, 0.1898, 0.2949]], "relaxed_in": "r²SCAN+rVV10", "starting_structure": "a calculated one, made by putting other elements into a structure from the Materials Project or the Crystallography Open Database and relaxing it with the learned potential PET-OMat"}, "values": {"band_gap_eV": 1.91, "gap_type": "direct", "valence_top_at": "Γ", "conduction_bottom_at": "Γ", "least_direct_gap_eV": 1.91, "band_gap_with_spin_orbit_eV": 1.83}, "ground_state": {"method": "r²SCAN+rVV10", "program": "dft", "energy_above_hull_meV_per_atom": 2, "band_gap_eV": 1.16, "magnetic_order": "none"}, "notes_on_the_results": {"notes": ["The conduction bands are as low at the zone-boundary point k = (0, 0, 0.5), to within 0.01 eV.", "The gap with spin–orbit coupling is HSE06's, less the 0.08 eV that the coupling takes from the gap in r²SCAN on this structure.", "The remaining notes are on the crystal's structure and ground state.", "Its Ce comes out tetravalent, with no moment, which is doubtful in a compound without N, O, F or Cl: in our tests Ce was trivalent in all 30 such compounds that had a gap and a measured structure, though most of their formulas ask for that. So the real crystal, if it exists, may have moments on Ce, and then a narrower gap or none, whatever the method's usual error."]}, "run_times": {"this_property": ["HSE06 single point with band energies (12 atoms, 36 k-points, bands at 4 k-points): 2.4 min on 16 vCPUs (AMD EPYC).", "r²SCAN single point, 2 runs (12 atoms): 15 s (3×3×3 k-mesh) and 18 s (100 k-points) on 4 vCPUs.", "r²SCAN single point with band energies (12 atoms, 3×3×3 k-mesh, bands at 72 k-points): 7 s on 16 vCPUs (AMD EPYC).", "r²SCAN single point with band energies (12 atoms, 3×3×3 k-mesh, bands at 21 k-points): 15 s on 4 vCPUs (AMD EPYC).", "r²SCAN+SOC single point with band energies (12 atoms, 3×3×3 k-mesh, with a search for the band edges over many further k-points): 9 s on 16 vCPUs (AMD EPYC).", "Together these used 46 vCPU-minutes.", "Of these, the runs added for a study of the band edges with spin–orbit coupling (methods run: r²SCAN, r²SCAN+SOC) used 7.5 vCPU-minutes.", "A calculation may also rest on runs that weren't added for it."]}}